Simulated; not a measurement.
{"formula": "AgBiTeO6", "space_group": "P-31c", "property": "plasma frequency and Fermi velocity", "method": {"name": "r²SCAN", "program": "The DFT code and BoltzTraP2 26.3.1", "known_error": "In our tests on 28 metals, its plasma frequencies missed the measured ones by 13% in the median and were mostly too high, most of all in the magnets Fe and FeSn, at 1.7 and 2.6 times the measured."}, "notes": ["BoltzTraP2 interpolated the bands from 715 irreducible k-points. The sums over the Fermi surface are at 300 K, without spin–orbit coupling. The plasma frequency is Drude's, unscreened. All electrons are taken to have one mean free path λ, which isn't calculated. Correlations that make electrons heavier are left out.", "The remaining notes are on the crystal's structure and ground state.", "r²SCAN puts Cu's and Ag's filled d levels too high, so such a compound's gap is typically 0.8 to 1.5 eV too narrow, and can close."], "caution": "Some of these results are doubtful; see the notes after them.", "structure": {"cell": {"a": 5.424, "c": 10.039}, "sites": [["Ag", "2b", 0, 0, 0], ["Bi", "2c", "1/3", "2/3", 0.25], ["Te", "2d", "2/3", "1/3", 0.25], ["O", "12i", 0.0247, 0.3841, 0.6398]], "relaxed_in": "r²SCAN", "starting_structure": "a calculated one from the Alexandria database"}, "values": {"plasma_frequency_eV": 0.88, "rms_fermi_velocity_1e5_m_per_s": 1.94, "resistivity_times_mean_free_path_1e-16_ohm_m2": 171, "lowest_plasma_frequency_eV": 0.8, "highest_plasma_frequency_eV": 0.92, "resistivity_times_mean_free_path_along_best_axis_1e-16_ohm_m2": 169, "resistivity_times_mean_free_path_along_worst_axis_1e-16_ohm_m2": 175}, "ground_state": {"method": "r²SCAN", "program": "dft", "energy_above_hull_meV_per_atom": 99, "magnetic_order": "none"}, "notes_on_the_results": {"notes": ["The plasma frequency is 0.92 eV in the ab plane and 0.80 along c, with a root mean square of 0.88. On their own k-mesh, these sums have 0.11 states per eV and atom at the Fermi level.", "The resistivity times λ is 169 × 10⁻¹⁶ Ω m² in the ab plane and 175 along c, with a harmonic mean of 171.", "In this method it has few carriers, whose number rests on a slight overlap of the bands, so these figures are only rough."]}, "run_times": {"this_property": ["r²SCAN single point with band energies, 7 runs (18 atoms, 256 k-points): from 8 s (bands at 50 k-points) to 30 s (bands at 320 k-points) on 16 vCPUs (AMD EPYC), summing to 2.5 min.", "BoltzTraP2, band interpolation and Boltzmann transport, 4 runs (18 atoms, 6 bands): from 2 s (50 irreducible k-points) to 6 s (715 irreducible k-points) on 4 vCPUs (AMD EPYC), summing to 13 s.", "Together these used 41 vCPU-minutes."]}}